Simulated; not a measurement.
{"formula": "Nb3Te0.5Au0.5", "space_group": "Pm-3n", "property": "random alloy", "of": {"alloy": "Nb3Te1-xAux", "x": 0.5}, "method": {"name": "r²SCAN on a special quasirandom cell of 64 atoms, at 0 K and without the entropy of mixing", "program": "The DFT code, and icet 4.0 for the arrangement", "known_error": "We have no test on such alloys, and in our tests on eight alloys of two metals, the mixing energy missed the measured or fitted one by 17 meV per atom on average, and by 48 in Cu–Au."}, "notes": ["The distances are means over each shared site's 12 nearest atoms.", "The formation energy is relative to bcc Nb, fcc Au and trigonal Te."], "values": {"mixing_energy_meV_per_atom": 13.8, "interaction_parameter_eV_per_shared_site": 0.221, "formation_energy_eV_per_atom": -0.166, "net_spin_moment_μB_per_atom": 0.02, "density_g_per_cm3": 10.14, "volume_Å3_per_atom": 18.05, "volume_above_vegards_law_percent": 0.2, "mean_nearest_neighbour_distances_Å": {"Nb–Te": 2.94, "Nb–Au": 2.93}}, "structure": {"cell": {"a": 5.247}, "sites": [["Nb", "6c", 0.25, 0, 0.5], [{"Te": 0.5, "Au": 0.5}, "2a", 0, 0, 0]], "relaxed_in": "r²SCAN", "starting_structure": "one between the relaxed Nb3Te and Nb3Au, both begun in the structure of Nb3Te, which is a measured one from the Crystallography Open Database"}, "ground_state": {"method": "r²SCAN", "program": "dft", "energy_above_hull_meV_per_atom": 38}, "notes_on_the_results": {"notes": ["Among measured and predicted phases the hull is of Nb13Au3 (Pmmm), Nb5Te4 (I4/m) and Nb7Au (P4/mmm), and lies 24 meV per atom below the end members in this structure, from which the mixing energy is taken.", "The mixing energy takes the end members on the cell's own k-points, and would be 13.4 meV per atom with them on their usual meshes. In our tests on small cells of metals, the k-points left errors of up to 4 meV per atom in the mixing energy.", "The cell's spins were started in the ferromagnetic order that was found for Nb3Au. No other start was tried, so a lower state may exist, and a real alloy's spins may be disordered. The mixing energy is taken from each end member's own lowest state, which for Nb3Te has no moments.", "The structure is the supercell's average, in Nb3Te's symmetry, and the atoms lie up to 0.08 Å from its sites. A learned potential took the relaxation's first steps, and DFT finished it."]}, "run_times": {"this_property": ["The learned potential PET-MAD, first guess at the structure, which DFT may not use, 2 runs (8 atoms): 10 to 11 s each on 4 vCPUs (Intel Xeon).", "r²SCAN single point, 5 runs (8 atoms): from 5 s (686 k-points) to 8 s (256 k-points, spin-polarised, light settings) on 4 vCPUs (AMD EPYC), summing to 32 s.", "r²SCAN relaxation (8 atoms, 256 k-points, 4 steps): 5 s on 4 vCPUs (AMD EPYC).", "r²SCAN single point with band energies (8 atoms, 500 k-points, bands at 78 k-points): 9 s on 4 vCPUs (AMD EPYC).", "r²SCAN single point with density of states (8 atoms, 128 k-points, 1,024-point k-mesh for the density of states): 9 s on 4 vCPUs (AMD EPYC).", "r²SCAN+SOC single point with density of states (8 atoms, 128 k-points, 1,024-point k-mesh for the density of states): 8 s on 16 vCPUs (AMD EPYC).", "r²SCAN single point, 13 runs: from 6 s (8 atoms, 256 k-points, light settings) to 2.2 min (8 atoms, 768 k-points, spin-polarised) on 4 vCPUs (AMD EPYC), summing to 7.9 min.", "r²SCAN single point, 3 runs (spin-polarised): from 12 s (16 atoms, 128 k-points, light settings) to 12 min (64 atoms, 96 k-points) on 16 vCPUs (AMD EPYC), summing to 12 min.", "r²SCAN relaxation (8 atoms, 256 k-points, spin-polarised, 4 steps): 18 s on 4 vCPUs (AMD EPYC).", "r²SCAN relaxation (64 atoms, 45 k-points, spin-polarised, 6 steps): 20 min on 16 vCPUs (AMD EPYC).", "r²SCAN single point with band energies (8 atoms, 686 k-points, bands at 78 k-points, spin-polarised): 12 s on 16 vCPUs (AMD EPYC).", "The learned potential PET-OMat, relaxations of the shaken end members, with the choice of their supercell (64 atoms): 21 s on 4 vCPUs (Intel Xeon).", "icet and the learned potential PET-OMat, search for a special quasirandom structure, and its relaxation to start DFT from (64 atoms): 24 s on 4 vCPUs (Intel Xeon).", "Together these used 9.4 vCPU-hours.", "Of these, the runs added for a random alloy's supercell (methods run: a learned potential, r²SCAN) used 9.3 vCPU-hours.", "A calculation may also rest on runs that weren't added for it.", "Its runs, timed or not, include those on its pure end members."]}}